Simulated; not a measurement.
{"formula": "K3Ac2PuS6", "space_group": "C2/m", "property": "band gap", "method": {"name": "HSE06, without phonons or spin–orbit coupling", "program": "dft", "known_error": "We have no test on such magnets, and in our tests on four magnetic dioxides of actinides HSE06 missed the measured gap by 0.3 eV on average."}, "notes": ["The least direct gap is taken within one spin.", "Spin–orbit coupling, which is left out, splits a partly filled f shell, and may change this gap markedly.", "Coordinates of k are in the reciprocal axes of the conventional cell.", "The remaining notes are on the crystal's structure and ground state.", "A partly filled 5f shell has several states in r²SCAN, and a calculation can end in one that is up to 0.1 eV per atom above the lowest, with another gap and another ranking of the magnetic orders.", "r²SCAN puts the filled 5f levels of plutonium too high and the empty ones too low, so the real gap may be much wider than r²SCAN's.", "r²SCAN+rVV10 can choose the wrong magnetic order, or give one to a crystal that really has none."], "caution": "The crystal's structure or ground state is in some doubt; see the notes after the results.", "values": {"band_gap_eV": 2.84, "gap_type": "indirect", "valence_top_at": "Γ", "conduction_bottom_at": "zone-boundary point k = (0.5, 0.5, −0.5)", "least_direct_gap_eV": 3.05, "least_direct_gap_at": "zone-boundary point k = (0.5, 0.5, −0.5)", "band_gap_with_spin_orbit_eV": null}, "structure": {"cell": {"a": 7.473, "b": 12.994, "c": 7.688, "beta": 109}, "sites": [["K", "2a", 0, 0, 0], ["K", "4g", 0, 0.3334, 0], ["Ac", "4h", 0, 0.1667, 0.5], ["Pu", "2d", 0, 0.5, 0.5], ["S", "4i", 0.2524, 0, 0.7133], ["S", "8j", 0.2307, 0.3402, 0.7145]], "relaxed_in": "r²SCAN+rVV10", "starting_structure": "a calculated one from the Alexandria database"}, "ground_state": {"method": "r²SCAN+rVV10", "program": "dft", "energy_above_hull_meV_per_atom": 9, "band_gap_eV": 1.04, "band_gap_with_spin_orbit_eV": 0.88, "magnetic_order": "ferromagnetic", "kind_of_order_is_decided_in_this_method": false}, "notes_on_the_results": {"notes": ["Both edges belong to the majority spin.", "HSE06 with spin–orbit coupling isn't set up here for magnets. The change that the coupling makes in r²SCAN+rVV10 would leave a gap of 2.68 eV, but what it does to this partly filled shell there needn't hold in HSE06.", "The remaining notes are on the crystal's structure and ground state.", "The ground state's moments on plutonium are the spins alone, without the orbital moments that spin–orbit coupling brings. The real moments on plutonium, and their order, may be quite different, or they may vanish.", "The magnetic order is undecided, since the lowest states are too close to rank with confidence. The spins lie 7.5 Å or more apart and hardly couple, so they would be paramagnetic at all but the lowest temperatures."]}, "run_times": {"this_property": ["HSE06 single point with band energies, 2 runs (12 atoms, 3×3×3 k-mesh, bands at 6 k-points, spin-polarised): 7.2 to 18 min each on 32 vCPUs (Intel Xeon).", "PBEsol+U single point, 2 runs (12 atoms, 8 k-points, spin-polarised): 21 to 27 s each on 4 vCPUs (Intel Xeon).", "PBEsol+U search for the lowest filling of the orbitals (12 atoms, 8 k-points, spin-polarised, light settings): 4.0 min on 4 vCPUs (Intel Xeon).", "Together these used 14 vCPU-hours."]}}